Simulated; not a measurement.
{"formula": "Eu2(CO3)3", "space_group": "C2", "property": "band gap", "method": {"name": "HSE06, without phonons or spin–orbit coupling", "program": "dft", "known_error": "We have no test on trivalent europium, whose empty 4f level may set the gap, and in our tests on three chalcogenides of divalent europium, whose gaps start from 4f levels, HSE06 was 1 to 1.5 eV narrower than the measured gap."}, "notes": ["The least direct gap is taken within one spin.", "HSE06 with spin–orbit coupling isn't set up here for magnets.", "Spin–orbit coupling, which is left out, splits a partly filled f shell, and may change this gap markedly.", "Coordinates of k are in the reciprocal axes of the conventional cell.", "The remaining notes are on the crystal's structure and ground state.", "r²SCAN puts Eu's filled 4f levels too high, which narrows the gap of a compound of divalent Eu or closes it, and its volume can be 5% too small. It also binds trivalent Eu too weakly, by about 0.6 eV for each Eu atom beyond its usual error, in our test against measurement.", "r²SCAN can choose the wrong magnetic order, or give one to a crystal that really has none."], "caution": "The crystal's structure or ground state is in some doubt; see the notes after the results.", "values": {"band_gap_eV": 3.08, "gap_type": "indirect, but nearly direct", "valence_top_at": "Γ", "conduction_bottom_at": "zone-boundary point k = (1, 0, −0.5)", "least_direct_gap_eV": 3.11, "least_direct_gap_at": "Γ", "band_gap_with_spin_orbit_eV": null}, "structure": {"cell": {"a": 13.096, "b": 9.282, "c": 9.263, "beta": 134.79}, "sites": [["Eu", "4c", 0.0273, 0, 0.2516], ["Eu", "4c", 0.0273, 0.4476, 0.3047], ["C", "2a", 0, 0.3088, 0], ["C", "2b", 0, 0.1419, 0.5], ["C", "4c", 0.1658, 0.7244, 0.4057], ["C", "4c", 0.2492, 0.4778, 0.8331], ["O", "2a", 0, 0.4472, 0], ["O", "2b", 0, 0.0027, 0.5], ["O", "4c", 0.0073, 0.2423, 0.1275], ["O", "4c", 0.0135, 0.2079, 0.6334], ["O", "4c", 0.0277, 0.7266, 0.2766], ["O", "4c", 0.129, 0.9714, 0.1095], ["O", "4c", 0.1309, 0.4861, 0.646], ["O", "4c", 0.2308, 0.604, 0.4606], ["O", "4c", 0.2329, 0.8445, 0.4751], ["O", "4c", 0.2466, 0.4764, 0.9693]], "relaxed_in": "r²SCAN", "starting_structure": "a guess, made by putting other elements into another crystal's structure, and relaxing or resizing it with learned potentials"}, "ground_state": {"method": "r²SCAN", "program": "dft", "energy_above_hull_meV_per_atom": 0, "band_gap_eV": 0.29, "magnetic_order": "ferromagnetic", "kind_of_order_is_decided_in_this_method": false}, "notes_on_the_results": {"notes": ["Both edges belong to the majority spin.", "The remaining notes are on the crystal's structure and ground state.", "The crystal's relaxation began in space group I2_13 with 28 atoms in the primitive cell, and didn't keep that symmetry.", "Its Eu has a moment of about 6 μB, which marks it as trivalent, or nearly so. The real trivalent ion has no moment in its ground state, since its orbital moment, which is left out here, cancels its spin. r²SCAN also puts its one empty majority-spin 4f level at or just above the Fermi level, which closes any real gap or makes it far too narrow.", "The magnetic order is undecided, since an order that lay near or below parallel spins in rougher runs has no final run on this structure."]}, "run_times": {"this_property": ["HSE06 single point with band energies (28 atoms, 3×3×3 k-mesh, bands at 7 k-points, spin-polarised): 4.2 min on 16 vCPUs (Intel Xeon)."]}}